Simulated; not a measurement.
{"formula": "Zn3(BO3)2", "space_group": "C2/c", "property": "large polarons", "method": {"name": "r²SCAN, by Fröhlich's model and Feynman's solution of it, from the band masses, the Born charges and the vibrations at Γ", "program": "dft", "known_error": "In our tests on six simple semiconductors and halides, the electrons' coupling lay within 20% of the value that follows from measurements in five (listed by Devreese, arXiv:cond-mat/0004497) and was half of it in CuCl (whose measured phonon we took from memory), and holes, edges of d or f bands and compounds of Pb, Bi or Po weren't tested."}, "notes": ["Masses are in electron masses, at the polar phonons' energy from each band edge, and α is the Fröhlich coupling. The model leaves out short-range forces, which can trap a carrier whatever its α.", "Here k is in the reciprocal vectors of the cell that is given.", "The remaining notes are on the crystal's structure and ground state.", "The gap in r²SCAN is typically 20 to 30% too narrow, by our tests."], "caution": "Some of these results are doubtful; see the notes after them.", "structure": {"cell": {"a": 23.779, "b": 5.034, "c": 8.407, "beta": 103.23}, "sites": [["Zn", "8f", 0.0499, 0.1754, 0.1771], ["Zn", "8f", 0.1271, 0.3166, 0.8795], ["Zn", "8f", 0.2091, 0.3081, 0.211], ["B", "8f", 0.0654, 0.3231, 0.538], ["B", "8f", 0.1871, 0.1851, 0.5196], ["O", "8f", 0.0364, 0.1977, 0.3994], ["O", "8f", 0.0805, 0.1812, 0.6812], ["O", "8f", 0.0811, 0.4131, 0.0404], ["O", "8f", 0.1629, 0.3244, 0.3788], ["O", "8f", 0.1843, 0.0876, 0.0199], ["O", "8f", 0.2153, 0.3154, 0.6596]], "relaxed_in": "r²SCAN", "starting_structure": "a measured one from the Crystallography Open Database"}, "values": {"electron_frohlich_coupling": 2.11, "electron_polaron_binding_meV": 127, "electron_polaron_mass_m_e": 0.66, "hole_frohlich_coupling": 8.44, "hole_polaron_binding_meV": null, "hole_polaron_mass_m_e": null, "mean_longitudinal_polar_phonon_meV": 58}, "ground_state": {"method": "r²SCAN", "program": "dft", "energy_above_hull_meV_per_atom": 28, "magnetic_order": "none"}, "notes_on_the_results": {"notes": ["ε∞ is 3.04 and ε₀ is 7.39, and 1/ε∞ − 1/ε₀, as a mean over directions, is 0.194. The longitudinal polar modes that screen most lie between 24 and 171 meV. One mean stands for them only roughly.", "Electrons, at Γ: the conductivity mass is 0.44, and α uses ⟨√m⟩² = 0.44. Summed over the polar modes, α is 2.11, and with a mean phonon of 58 meV the length √(ħ/2mω) is 12.1 Å. The polaron is bound by 127 meV, and its mass is 0.66.", "Holes, at the zone-boundary point k = (0.5, 0.5, 0): the conductivity mass is 4.3, and α uses ⟨√m⟩² = 6.5. Summed over the polar modes, α is 8.44, and with a mean phonon of 56 meV the length √(ħ/2mω) is 3.2 Å. The polaron is bound by 587 meV, and its mass is 1100. With the band's anisotropy, the coupling is taken to add to the polaron's mass as α = 11.80 would in a round band. By direction and band, the masses run from about 2.0 to 150 or more, so one mass stands for them only roughly. The polaron's binding and mass count as no value, since so strongly coupled a carrier may well trap itself and hop, which a large polaron's model doesn't describe."]}, "run_times": {"this_property": ["r²SCAN DFPT Γ-point phonons, permittivity and Born charges with their ground state (44 atoms, 25 k-points, further k-points of its own for the field's response): 1.9 min on 16 vCPUs (AMD EPYC).", "r²SCAN single point with band energies, 2 runs (44 atoms, 25 k-points): 30 s (bands at 105 k-points) and 91 s (bands at 189 k-points) on 16 vCPUs.", "Together these used 63 vCPU-minutes."]}}